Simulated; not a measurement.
{"formula": "La2PtAl3", "space_group": "R-3m", "property": "orbital make-up of the electronic states", "method": {"name": "r²SCAN, with Löwdin's projections of the states", "program": "our DFT code", "known_error": "In our tests on 61 crystals, our DFT code and VASP agreed within 0.05 eV on a centre and 1 point on a share nine times in ten, but another choice of orbitals often changes a share by 10 to 60% of itself, and typically moves a centre by 0.1 eV, or by 0.3 for an early metal's d and 0.7 for a metal's p."}, "notes": ["Our DFT code projects the states on free atoms' orbitals, made orthogonal by Löwdin's method, and our own script averages over energy, so counts and shares are approximate.", "A shell's centre is the mean energy of the middle 80% of its filled states, over all its element's atoms, and its marks are the means around their 10% and 90% points. Its count includes its share of the bonds, so a formally empty shell has one too.", "Energies are from the Fermi level, and states are counted down to −12 eV, or −17 for La 5d and Al 3p. A shell may have gaps between its marks, so its centre is a mean and needn't be a level. Weight in a distant band can pull a mark far out, and the centre too.", "Densities of states are of both spins, and are converged to about 5%, except beside narrow peaks and in dips. Those at the Fermi level are averaged over about 0.1 eV, so beside a steep edge they take in its tail.", "The rest of the states lies in shells that aren't named, such as most elements' outer s, or in no orbital, as between the atoms. Most metals' empty p shells aren't projected on, so their neighbours' counts and shares take in part of that weight.", "The d shell of La is wide enough to take in part of the neighbours' states, so its weight in the filled states and at the Fermi level can be too high.", "The f shell of La is empty in the free atom, so its count is mixed in from other states, and its weight in the filled states and at the Fermi level depends much on the projection.", "These states are calculated without spin–orbit coupling, which would split Pt 5d."], "values": {"filled_shells": {"La 5d": {"electrons_per_atom": 2.4, "centre_eV": -2.33, "lower_mark_eV": -5.9, "upper_mark_eV": -0.4}, "La 4f": {"electrons_per_atom": 0.2, "centre_eV": -1.6, "lower_mark_eV": -4.3, "upper_mark_eV": -0.3}, "Pt 5d": {"electrons_per_atom": 8.9, "centre_eV": -3.48, "lower_mark_eV": -4.7, "upper_mark_eV": -1.9}, "Al 3p": {"electrons_per_atom": 2.1, "centre_eV": -2.88, "lower_mark_eV": -6.7, "upper_mark_eV": -0.7}}, "states_at_the_fermi_level_per_eV_per_atom": 0.46, "mean_states_per_eV_per_atom_in_ranges_from_the_fermi_level": {"−1.5 to 0 eV": 0.56, "−0.3 to 0 eV": 0.44, "0 to 0.3 eV": 0.63, "0 to 1.5 eV": 0.71}, "shares_at_the_fermi_level_percent": {"La 5d": 44, "Al 3p": 26, "Pt 5d": 9, "La 4f": 6, "the rest": 15}, "states_at_the_fermi_level_per_eV_per_atom_of_its_element": {"La 5d": 0.61, "La 4f": 0.084, "Pt 5d": 0.26, "Al 3p": 0.24}}, "structure": {"cell": {"a": 5.675, "c": 13.664}, "sites": [["La", "6c", 0, 0, 0.3752], ["Pt", "3a", 0, 0, 0], ["Al", "9d", 0.5, 0, 0.5]], "relaxed_in": "r²SCAN", "starting_structure": "a calculated one from the Alexandria database"}, "ground_state": {"method": "r²SCAN", "program": "our DFT code", "energy_above_hull_meV_per_atom": 50, "magnetic_order": "none"}, "notes_on_the_results": {"notes": ["Within 1.5 eV of the Fermi level the density of states, per eV and atom and averaged over about 0.1 eV, is highest (1.17) at +0.90 eV. It stays above half of that from +0.53 to +1.23 eV. Within 1.5 eV of the Fermi level it is lowest (0.42) at −0.10 eV.", "The remaining notes are on the crystal's structure and ground state.", "Another structure of this formula, one from Alexandria in space group P6_3/mmc, lies 18 meV per atom below the crystal."]}, "run_times": {"this_property": ["Our DFT code, r²SCAN single point with density of states (6 atoms, 8×8×8 k-mesh, 14×14×14 k-mesh for the density of states): 18 s on 16 vCPUs (Intel Xeon)."]}}